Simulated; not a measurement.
{"formula": "Co2VTe6", "space_group": "C2/m", "property": "plasma frequency and Fermi velocity", "method": {"name": "r²SCAN+rVV10", "program": "The DFT code and BoltzTraP2 26.3.1", "known_error": "In our tests on 28 metals, its plasma frequencies missed the measured ones by 13% in the median and were mostly too high, most of all in the magnets Fe and FeSn, at 1.7 and 2.6 times the measured."}, "notes": ["BoltzTraP2 interpolated the bands from 1982 irreducible k-points. The sums over the Fermi surface are at 300 K, without spin–orbit coupling, averaged over magnetic domains. The plasma frequency is Drude's, unscreened. All electrons are taken to have one mean free path λ, which isn't calculated. Correlations that make electrons heavier are left out.", "These are the figures of the magnetic order that is given, and can change much with that order.", "The remaining notes are on the crystal's structure and ground state.", "r²SCAN+rVV10 can give a metal moments that are too large, or that the real one lacks, and can choose the wrong order."], "caution": "The crystal's structure or ground state is in some doubt; see the notes after the results.", "structure": {"cell": {"a": 13.098, "b": 3.672, "c": 10.397, "beta": 118.87}, "sites": [["Co", "4i", 0.3435, 0, 0.6812], ["V", "2a", 0, 0, 0], ["Te", "4i", 0.0048, 0, 0.2606], ["Te", "4i", 0.3099, 0, 0.4179], ["Te", "4i", 0.3286, 0, 0.9156]], "relaxed_in": "r²SCAN+rVV10", "starting_structure": "a calculated one from the Alexandria database"}, "values": {"plasma_frequency_eV": 1.6, "rms_fermi_velocity_1e5_m_per_s": 2.5, "resistivity_times_mean_free_path_1e-16_ohm_m2": 55.3, "lowest_plasma_frequency_eV": 1.46, "highest_plasma_frequency_eV": 1.79, "resistivity_times_mean_free_path_along_best_axis_1e-16_ohm_m2": 47.9, "resistivity_times_mean_free_path_along_worst_axis_1e-16_ohm_m2": 61.3}, "ground_state": {"method": "r²SCAN+rVV10", "program": "dft", "energy_above_hull_meV_per_atom": 82, "magnetic_order": "antiferromagnetic"}, "notes_on_the_results": {"notes": ["The plasma frequency is 1.79 eV at 14° from a, 1.53 along b and 1.46 at 14° from the normal to the ab plane, with a root mean square of 1.60. On their own k-mesh, these sums have 0.38 states per eV and atom at the Fermi level.", "The resistivity times λ is 47.9 × 10⁻¹⁶ Ω m² at 18° from the normal to the bc plane, 58.6 at 18° from c and 61.3 along b, with a harmonic mean of 55.3.", "The remaining notes are on the crystal's structure and ground state.", "In its magnetic order, a distortion strains the crystal by up to 1.2% and shifts atoms by up to 0.05 Å, which is averaged out in the structure that is given."]}, "run_times": {"this_property": ["r²SCAN+rVV10 single point with band energies, 12 runs (18 atoms, 216 k-points, spin-polarised): from 93 s (bands at 98 k-points) to 6.0 min (bands at 396 k-points) on 16 vCPUs, summing to 40 min.", "BoltzTraP2, band interpolation and Boltzmann transport, 4 runs (18 atoms): from 3 s (12 bands, 98 irreducible k-points) to 21 s (16 bands, 1,982 irreducible k-points) on 4 vCPUs (AMD EPYC), summing to 32 s.", "Together these used 11 vCPU-hours."]}}